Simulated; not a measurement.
{"formula": "HfTa3V8", "space_group": "P3m1", "property": "plasma frequency and Fermi velocity", "method": {"name": "r²SCAN", "program": "The DFT code and BoltzTraP2 26.3.1", "known_error": "In our tests on 28 metals, its plasma frequencies missed the measured ones by 13% in the median and were mostly too high, most of all in the magnets Fe and FeSn, at 1.7 and 2.6 times the measured."}, "notes": ["BoltzTraP2 interpolated the bands from 991 irreducible k-points. The sums over the Fermi surface are at 300 K, without spin–orbit coupling. The plasma frequency is Drude's, unscreened. All electrons are taken to have one mean free path λ, which isn't calculated. Correlations that make electrons heavier are left out."], "values": {"plasma_frequency_eV": 2.42, "rms_fermi_velocity_1e5_m_per_s": 1.69, "resistivity_times_mean_free_path_1e-16_ohm_m2": 15.4, "lowest_plasma_frequency_eV": 2.33, "highest_plasma_frequency_eV": 2.47, "resistivity_times_mean_free_path_along_best_axis_1e-16_ohm_m2": 14.5, "resistivity_times_mean_free_path_along_worst_axis_1e-16_ohm_m2": 17.7}, "structure": {"cell": {"a": 5.087, "c": 8.129}, "sites": [["Hf", "1a", 0, 0, 0], ["Ta", "1a", 0, 0, 0.3787], ["Ta", "1b", "1/3", "2/3", 0.4998], ["Ta", "1b", "1/3", "2/3", 0.8712], ["V", "1c", "2/3", "1/3", 0.4378], ["V", "1c", "2/3", "1/3", 0.9368], ["V", "3d", 0.4964, 0.5036, 0.1907], ["V", "3d", 0.8363, 0.1637, 0.6833]], "relaxed_in": "r²SCAN", "starting_structure": "a calculated one from the Open Quantum Materials Database"}, "ground_state": {"method": "r²SCAN", "program": "dft", "energy_above_hull_meV_per_atom": 16, "magnetic_order": "none"}, "notes_on_the_results": {"notes": ["The plasma frequency is 2.47 eV in the ab plane and 2.33 along c, with a root mean square of 2.42. On their own k-mesh, these sums have 1.20 states per eV and atom at the Fermi level.", "The resistivity times λ is 14.5 × 10⁻¹⁶ Ω m² in the ab plane and 17.7 along c, with a harmonic mean of 15.4."]}, "run_times": {"this_property": ["r²SCAN single point with band energies (12 atoms, 288 k-points, bands at 54 k-points): 33 s on 4 vCPUs (AMD EPYC).", "r²SCAN single point with band energies, 6 runs (12 atoms, 288 k-points): from 17 s (bands at 147 k-points) to 78 s (bands at 991 k-points) on 16 vCPUs (AMD EPYC), summing to 3.8 min.", "BoltzTraP2, band interpolation and Boltzmann transport, 4 runs (12 atoms, 10 bands): from 4 s (54 irreducible k-points) to 12 s (991 irreducible k-points) on 4 vCPUs (AMD EPYC), summing to 26 s.", "Together these used 65 vCPU-minutes."]}}